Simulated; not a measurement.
{"formula": "Pd5TlAs", "space_group": "P4/mmm", "property": "electric field gradients and quadrupole couplings", "method": {"name": "r²SCAN", "program": "dft", "known_error": "In our tests on 74 crystals, 83 quadrupole couplings of various elements lay typically 10% from the measured ones, and within 25% four times in five, though small ones can be far off."}, "notes": ["The gradients are for atoms at rest. Vzz is the tensor's principal value of largest size. A coupling is the size of eQVzz/h, for the isotope's tabulated quadrupole moment Q (Stone, IAEA, INDC(NDS)-0833, 2021). A site's number counts its element's sites in the structure's order.", "Spin–orbit coupling is left out, which can move the gradients at and beside Tl. In our tests it moved some heavy elements' by next to nothing, and Bi's in Bi₂Se₃ by over half.", "We haven't compared a gradient at Tl with measurement, so the known error doesn't cover it."], "caution": "Some of these results are doubtful; see the notes after them.", "values": {"sites": {"Pd1": {"Vzz_1e21_V_per_m2": null}, "Pd2": {"Vzz_1e21_V_per_m2": null}, "Tl": {"Vzz_1e21_V_per_m2": -0.58, "asymmetry": 0.0}, "As": {"Vzz_1e21_V_per_m2": -0.08, "asymmetry": 0.0, "Vzz_axis": "along c", "isotope": "75As", "quadrupole_coupling_size_MHz": 0.636, "highest_NQR_line_MHz": 0.318}}}, "structure": {"cell": {"a": 4.03, "c": 7.114}, "sites": [["Pd", "1a", 0, 0, 0], ["Pd", "4i", 0, 0.5, 0.2928], ["Tl", "1c", 0.5, 0.5, 0], ["As", "1b", 0, 0, 0.5]], "relaxed_in": "r²SCAN", "starting_structure": "a calculated one from the Materials Project"}, "ground_state": {"method": "r²SCAN", "program": "dft", "energy_above_hull_meV_per_atom": 0, "magnetic_order": "none"}, "notes_on_the_results": {"notes": ["In 10²¹ V/m², Vzz comes out as −4.84 (asymmetry 0.00) at Pd1 and +1.57 (asymmetry 0.73) at Pd2. That isn't given as a value, since it's what is left of large parts that cancel, on which our codes have disagreed.", "At As, a coarser mesh of k-points changes the gradient by 38%.", "By Löwdin's projections, As's p orbital along the axis of Vzz holds 1.19 electrons, and the two across it 1.17 each on average. These counts move charge from anions to cations, so they compare only between sites with like neighbours, and to about 0.03 electron. In our tests an imbalance of under 0.2 electron followed the gradient poorly.", "At Tl, a coarser mesh of k-points may change the gradient by up to a quarter, or by 0.04 × 10²¹ V/m² where it is small."]}, "run_times": {"this_property": ["r²SCAN single point with electric field gradients (7 atoms, 3,200 k-points): 12 s on 16 vCPUs (AMD EPYC).", "r²SCAN single point with electric field gradients (7 atoms, 1,536 k-points): 21 s on 4 vCPUs (AMD EPYC).", "r²SCAN single point (7 atoms, 720 k-points): 18 s on 4 vCPUs (AMD EPYC).", "Together these used 5.8 vCPU-minutes."]}}